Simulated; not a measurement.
{"material": "amorphous Hf₈₃Al₁₇ oxide", "family": "amorphous high-κ oxides", "design": {"base": "Hf", "second": "Al", "second_percent": 17, "third": null, "third_percent": 0, "fourth": null, "fourth_percent": 0, "nitrogen": 0}, "nominal_atomic_percent": {"Al": 5.83, "Hf": 28.47, "O": 65.69}, "method": "The learned potential PET-MAD-S 1.6 cooled 6 melts of about 102 atoms (starting temperature 4100 to 4500 K) at 90 to 98 K/ps, with its pressure corrected to DFT's, to 45% of their starting temperature, and then to 300 K in a few ps. r²SCAN+rVV10 then relaxed each glass's atoms and volume at 0 K. Springs kept the hot anions from pairing. So fast a quench leaves more disorder than a real glass has, and the composition may really crystallise or unmix. VASP then calculated the cells in r²SCAN+rVV10 at one k-point, without spin. A cell counts as relaxed if no force is over 0.15 eV/Å. A learned potential proposes how the ions follow a strain or a field, and directions in which it slides are pinned. That can leave one cell's modulus a fifth too high. The moduli are Voigt's averages, an upper bound. Neighbours are counted within 1.32 times the cation's usual distance to its three nearest anions, and their means are over the cations. The mean bond length averages each kind of bond's median. The formation energy is from the elements' crystals and molecules, whose runs had their own cutoff and k-meshes, with no correction. The electrons' responses are plain r²SCAN's. The spectrum is of independent electrons on a finer mesh, with the empty bands raised by HSE06's shift. Tauc's line is fitted where α is 30,000 to 200,000 per cm, and no gap is given where it ends well below the cells' lowest transitions. The index is at 633 nm, from ε∞ in a finite field, with that spectrum's dispersion.", "check_against_measurements": {"summary": "Against measurements on dense films and bulk glasses of oxides and oxynitrides, this method's mean error, and its root-mean-square error in a change, were: density 1% low and 5% (45 cases); Young's modulus 18% low and 21% (29 cases); index 1% high and 3% (34 cases); dielectric constant κ 3% low and 37% (76 cases); Tauc gap 13% low and 23% (31 cases, and 1 with no value). Over amorphous materials of all sorts, they were 1% high and 2% for 50 bond lengths, and 1% high and 13% for 53 coordination numbers. No formation energy or thermal conductivity was compared.", "properties": {"density": {"bar": "met", "least_change_taken_as_resolved": "12%"}, "Young's modulus": {"bar": "missed, with an error in a change of 21% (23% among films), against a bar of 11% and 64% for predicting no change", "least_change_taken_as_resolved": "26%"}, "refractive index": {"bar": "missed, with an error in a change of 4.1% among films, against a bar of 3.5% and 19% for predicting no change", "least_change_taken_as_resolved": "7%"}, "dielectric constant κ": {"bar": "missed, with an error in a change of 37% (45% among films), against a bar of 15% and 90% for predicting no change", "least_change_taken_as_resolved": "57%"}, "Tauc gap": {"bar": "missed, with an error in a change of 23%, against a bar of 9% and 39% for predicting no change", "least_change_taken_as_resolved": "26%"}, "mean bond length": {"bar": "missed, with an error in a change of 2.7% among films, against a bar of 2% and 22% for predicting no change", "least_change_taken_as_resolved": "4%"}, "mean coordination number": {"bar": "missed, with an error in a change of 13% (15% among films), against a bar of 10% and 69% for predicting no change", "least_change_taken_as_resolved": "17%"}}}, "density_g_per_cm3": {"mean": 8.753, "standard_error": 0.068, "cells": 6}, "youngs_modulus_gpa": {"mean": 169.045, "standard_error": 5.367, "cells": 6}, "refractive_index": {"mean": 2.049, "standard_error": 0.007, "cells": 4}, "static_dielectric_constant": {"mean": 17.377, "standard_error": 0.547, "cells": 4}, "tauc_gap_ev": {"mean": 5.514, "standard_error": 0.06, "cells": 4}, "mean_coordination": {"mean": 6.167, "standard_error": 0.058, "cells": 6}, "mean_bond_length_angstrom": {"mean": 2.068, "standard_error": 0.005, "cells": 6}, "formation_energy_ev_per_atom": {"mean": -3.66, "standard_error": 0.004, "cells": 6}, "reuss_lower_bound_on_youngs_modulus_gpa": 157.896, "neighbours": {"Al": {"O": {"number": 4.722, "median_distance_angstrom": 1.815}}, "Hf": {"O": {"number": 6.468, "median_distance_angstrom": 2.106}}, "O": {"Al": {"number": 0.425, "median_distance_angstrom": 1.815}, "Hf": {"number": 2.798, "median_distance_angstrom": 2.106}}}, "spectrum": {"note": "Near and below the gap it includes the defect states that so fast a quench leaves.", "photon_energy_ev": [4.5, 5.0, 5.5, 6.0, 6.5, 7.0, 7.5, 8.0, 8.5], "epsilon_2": [0.0, 0.0, 0.032, 0.293, 1.054, 2.292, 3.73, 4.697, 5.111]}, "notes_on_the_results": {"remarks": ["HSE06's highest filled and lowest empty levels at Γ, which may be a defect's, lie 5.37, 5.32, 5.53, 5.52 eV apart in the cells. It puts the six levels on each side of the gap 1.12 eV further apart, on average, than r²SCAN does.", "Tauc's line is fitted to the cells' mean r²SCAN spectrum of independent electrons, raised by that much, where α is 30,000 to 200,000 cm⁻¹. α first reaches 10,000 cm⁻¹ at 5.75 eV and 100,000 cm⁻¹ at 6.40 eV.", "The cells' own indices are 2.067, 2.051, 2.042, 2.037, and those cells' mean density is 8.762 g/cm³."]}, "run_times": ["melt and quench on the learned potential PET-MAD-S 1.6, 4 runs (99 to 102 atoms): 5,685 to 7,754 s each on 4 vCPUs (AMD EPYC).", "r²SCAN+rVV10 relaxation in VASP, 6 runs (99 to 102 atoms): 296 to 862 s each on 16 vCPUs (AMD EPYC, Intel Xeon).", "r²SCAN response to a field in VASP, 4 runs (99 to 102 atoms): 905 to 1,608 s each on 16 vCPUs (AMD EPYC, Intel Xeon).", "r²SCAN+rVV10 force constants in VASP, 4 runs (99 to 102 atoms): 499 to 977 s each on 16 vCPUs (AMD EPYC).", "r²SCAN+rVV10 elastic constants in VASP, 6 runs (99 to 102 atoms): 749 to 1,964 s each on 16 vCPUs (AMD EPYC, Intel Xeon).", "HSE06 levels in VASP, 4 runs (99 to 102 atoms): 165 to 291 s each on 16 vCPUs (AMD EPYC, Intel Xeon).", "r²SCAN optical spectrum in VASP, 4 runs (99 to 102 atoms): 588 to 995 s each on 16 vCPUs (AMD EPYC, Intel Xeon).", "melt and quench on the learned potential PET-MAD-S 1.6 (with VASP's single points, to correct its pressure), 2 runs (102 atoms): 5,303 to 6,461 s each on 4 vCPUs (Intel Xeon)."]}